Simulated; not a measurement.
{"formula": "SrGaNbO5", "space_group": "C2/c", "property": "orbital make-up of the electronic states", "method": {"name": "r²SCAN, with Löwdin's projections of the states", "program": "our DFT code", "known_error": "In our tests on 61 crystals, our DFT code and VASP agreed within 0.05 eV on a centre and 1 point on a share nine times in ten, but another choice of orbitals often changes a share by 10 to 60% of itself, and typically moves a centre by 0.1 eV, or by 0.3 for an early metal's d and 0.7 for a metal's p."}, "notes": ["Our DFT code projects the states on free atoms' orbitals, made orthogonal by Löwdin's method, and our own script averages over energy, so counts and shares are approximate.", "A shell's centre is the mean energy of the middle 80% of its filled states, over all its element's atoms, and its marks are the means around their 10% and 90% points. Its count includes its share of the bonds, so a formally empty shell has one too.", "What a shell has below the lowest energy that is counted, as in the 2s bands of N, O and F, is left out, so its count can be short.", "Energies are from the valence-band top, and states are counted down to −12 eV, or −17 for Ga 4s. A shell may have gaps between its marks, so its centre is a mean and needn't be a level. Weight in a distant band can pull a mark far out, and the centre too.", "The shares of the highest filled and the lowest empty state are means over any states that are degenerate with them. Those within 0.3 eV can differ, since a flatter band nearby can outweigh that state.", "The rest of the states lies in shells that aren't named, such as most elements' outer s, or in no orbital, as between the atoms. Most metals' empty p shells aren't projected on, so their neighbours' counts and shares take in part of that weight.", "The empty d shell of Sr is projected on for the shares, and not for the counts.", "The d shell of Sr is wide enough to take in part of the neighbours' states, so its weight in the filled states can be too high.", "The remaining notes are on the crystal's structure and ground state.", "In a wide-gap oxide of Ti, V, Nb, Ta, Mo or W, the gap in r²SCAN is typically 0 to 15% below the measured edge of absorption, by our tests."], "structure": {"cell": {"a": 6.91, "b": 9.245, "c": 7.484, "beta": 113.98}, "sites": [["Sr", "4e", 0, 0.3299, 0.25], ["Ga", "4e", 0, 0.6865, 0.25], ["Nb", "4a", 0, 0, 0], ["O", "4e", 0, 0.0617, 0.25], ["O", "8f", 0.0965, 0.2013, 0.6], ["O", "8f", 0.2003, 0.4401, 0.913]], "relaxed_in": "r²SCAN", "starting_structure": "a calculated one from the Alexandria database"}, "values": {"filled_shells": {"Ga 4s": {"electrons_per_atom": 0.5, "centre_eV": -5.36, "lower_mark_eV": -5.8, "upper_mark_eV": -3.5}, "Ga 4p": {"electrons_per_atom": 0.8, "centre_eV": -3.08, "lower_mark_eV": -4.2, "upper_mark_eV": -1.4}, "Nb 4d": {"electrons_per_atom": 2.5, "centre_eV": -3.38, "lower_mark_eV": -5.0, "upper_mark_eV": -1.8}, "O 2p": {"electrons_per_atom": 5.0, "centre_eV": -1.88, "lower_mark_eV": -4.3, "upper_mark_eV": -0.5}}, "shares_within_0.3_eV_of_the_valence_band_top_percent": {"O 2p": 96, "Sr 4d": 1, "Nb 4d": 1, "the rest": 2}, "shares_within_0.3_eV_of_the_conduction_band_bottom_percent": {"Nb 4d": 76, "O 2p": 15, "Ga 4s": 3, "Ga 4p": 2, "Sr 4d": 1, "the rest": 3}, "shares_of_the_highest_filled_state_percent": {"O 2p": 97, "Sr 4d": 1, "Nb 4d": 1, "the rest": 1}, "shares_of_the_lowest_empty_state_percent": {"Nb 4d": 74, "O 2p": 13, "Ga 4s": 8, "the rest": 4}}, "ground_state": {"method": "r²SCAN", "program": "our DFT code", "energy_above_hull_meV_per_atom": 9, "magnetic_order": "none"}, "run_times": {"this_property": ["Our DFT code, r²SCAN single point with density of states, 2 runs (16 atoms, 100 k-points, 968-point k-mesh for the density of states): 30 to 36 s each on 16 vCPUs (AMD EPYC).", "Of these, the runs added for the analysis of the shells (methods run: r²SCAN) used 9.6 vCPU-minutes.", "Of these, the runs added for the analysis of the band edges (methods run: r²SCAN) used 8.0 vCPU-minutes.", "A calculation may also rest on runs that weren't added for it."]}}